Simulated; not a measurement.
{"formula": "Sr2ZnZrSe5", "space_group": "Cmc2_1", "property": "electric field gradients and quadrupole couplings", "method": {"name": "r²SCAN+rVV10", "program": "dft", "known_error": "In our tests on 74 crystals, 83 quadrupole couplings of various elements lay typically 10% from the measured ones, and within 25% four times in five, though small ones can be far off."}, "notes": ["The gradients are for atoms at rest. Vzz is the tensor's principal value of largest size. A coupling is the size of eQVzz/h, for the isotope's tabulated quadrupole moment Q (Stone, IAEA, INDC(NDS)-0833, 2021). A site's number counts its element's sites in the structure's order."], "caution": "Some of these results are doubtful; see the notes after them.", "values": {"sites": {"Sr1": {"Vzz_1e21_V_per_m2": 4.89, "asymmetry": 0.85, "isotope": "87Sr", "quadrupole_coupling_size_MHz": 36.1, "highest_NQR_line_MHz": 5.65}, "Sr2": {"Vzz_1e21_V_per_m2": 2.82, "asymmetry": 0.22, "isotope": "87Sr", "quadrupole_coupling_size_MHz": 20.8, "highest_NQR_line_MHz": 3.46}, "Zn": {"Vzz_1e21_V_per_m2": 7.36, "asymmetry": 0.42, "Vzz_axis": "at 83° to its shortest bond (to Se)", "isotope": "67Zn", "quadrupole_coupling_size_MHz": 21.7, "highest_NQR_line_MHz": 6.31}, "Zr": {"Vzz_1e21_V_per_m2": -5.39, "asymmetry": 0.18, "isotope": "91Zr", "quadrupole_coupling_size_MHz": 22.9, "highest_NQR_line_MHz": 6.84}, "Se1": {"Vzz_1e21_V_per_m2": 9.49, "asymmetry": 0.54}, "Se2": {"Vzz_1e21_V_per_m2": -8.79, "asymmetry": 0.49}, "Se3": {"Vzz_1e21_V_per_m2": -4.09, "asymmetry": 0.26}, "Se4": {"Vzz_1e21_V_per_m2": 2.86, "asymmetry": 0.89}, "Se5": {"Vzz_1e21_V_per_m2": 15.6, "asymmetry": 0.31}}}, "structure": {"cell": {"a": 4.036, "b": 17.909, "c": 12.687}, "sites": [["Sr", "4a", 0, 0.1101, 0], ["Sr", "4a", 0, 0.1247, 0.3696], ["Zn", "4a", 0, 0.4436, 0.2408], ["Zr", "4a", 0, 0.2083, 0.6664], ["Se", "4a", 0, 0.057, 0.6334], ["Se", "4a", 0, 0.2863, 0.0228], ["Se", "4a", 0, 0.304, 0.3132], ["Se", "4a", 0, 0.3549, 0.6802], ["Se", "4a", 0, 0.5006, 0.4084]], "relaxed_in": "r²SCAN+rVV10", "starting_structure": "a calculated one from the Alexandria database"}, "ground_state": {"method": "r²SCAN+rVV10", "program": "dft", "energy_above_hull_meV_per_atom": 18, "magnetic_order": "none"}, "notes_on_the_results": {"notes": ["Where the asymmetry is near 1, Vzz's sign and axis say little.", "The remaining notes are on the crystal's structure and ground state.", "At its size, the gap in r²SCAN+rVV10 is typically 20 to 40% too narrow, by our tests, and can be under half the real one."]}, "run_times": {"this_property": ["r²SCAN+rVV10 single point with electric field gradients (18 atoms, 120 k-points): 24 s on 16 vCPUs (AMD EPYC)."]}}